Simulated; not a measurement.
{"material": "amorphous SiO₂/largely crystalline HfO₂ with an oxide layer of 75% Tc and 25% Na", "family": "dipole layers between amorphous silica and largely crystalline hafnia", "design": {"dopant": "Na", "codopant": "Tc", "share": 75}, "added_cations_1e14_per_cm2": {"Na": 1.81, "Tc": 5.44}, "method": "Learned potentials made this structure. NEP89 quenched the two films, and PET-MAD relaxed them, and then, with every mass set to 25 u, melted the middle of the stack at 5000 K, held it at 3200 K for 4.5 ps, cooled it to 1400 K in 9 ps and then to 100 K, and relaxed it. r²SCAN at 500 eV (PAW, Γ point, dipole correction) then relaxed it for up to 12 steps, towards 0.12 eV/Å. Atoms tagged 0 stayed where the potentials put them, and those tagged 2 moved as one body. The undoped stacks' and crystalline oxides' values were calculated beforehand in the DFT code, with the same PAW files. A threshold shift is the vacuum step of a blank, which is the same stack with a layer of HfO₂, less this stack's. In trials with Tc alone, no chain of bonds joined the silica to the hafnia in 8 of 11 cells. The shift of such a cell is that of two separate faces with the oxide between them, and not of a bonded gate stack.", "check_against_measurements": "This method missed its check: for six elements, differences between mean shifts were 0.32 V off, where 0.25 was allowed and predicting no change gives 0.44. That supports a large change's direction, and not its size. The other quantities are unchecked. No measured shift was compared for Na. No measured shift was compared for Tc.", "limits": "There is no silicon channel, gate metal or fixed charge, and the layer was put at the interface by hand. The potentials have no explicit long-range electrostatics. PET-MAD's energies favour large dipoles more than r²SCAN's do, so it probably exaggerates differences between layers. The slab's free faces can set its gap. The melt's height is fixed by an assumed volume for each oxide, which the added thickness mostly repeats.", "note": "This is one small glass. Its step scatters from glass to glass by 0.6 to 1.2 V, depending on the layer, so only the mean of many is a prediction. A state's shares are as the DFT code divides it among the atoms, and another division would give other shares.", "zero_of_the_shifts": "The blank only adds HfO₂ to HfO₂, which should shift nothing, yet its vacuum step lies 0.26 ± 0.05 V from that of the stack with no layer, for an unknown cause. So the zero of these shifts is unsure by about that much, and those from the blank were mostly more negative than the measured ones.", "left_out_of_the_mean_because": "the gap was under 0.2 eV", "r2SCAN": {"vacuum_step_hafnia_less_silica_eV": 0.995, "slab_gap_eV": 0.14, "highest_filled_state_shares": {"Si": 0.0, "O": 0.94, "Hf": 0.06, "Tc": 0.0, "Na": 0.0}, "lowest_empty_state_shares": {"Si": 0.02, "O": 0.48, "Hf": 0.0, "Tc": 0.5, "Na": 0.0}, "threshold_shift_V": -2.534, "largest_force_left_eV_per_angstrom": 0.108, "dopants": {"Na": {"effective_coordination_number": 3.84, "oxygen_bond_angstrom": 2.378, "share_of_its_oxygens_on_Si": 0.25, "share_of_its_oxygens_on_Hf": 0.12}, "Tc": {"effective_coordination_number": 3.9, "oxygen_bond_angstrom": 1.722, "share_of_its_oxygens_on_Si": 0.08, "share_of_its_oxygens_on_Hf": 0.44}}, "Si_O_Si_bridges": 46, "oxygens_on_one_Si": 4, "O_O_bonds": 0}, "structure_from_the_learned_potentials": {"cell_angstrom": [10.5, 10.5, 32.0], "elements": "Si O Si O O O O Si Si Si O Si Si O O O O O Si O O O Si Si O O Si O O Si Si O Si O O O O O Si O O Si O O O O O Si Si O O O O Si Si O O O O O O Si Si O O O O Si O Si O O O Hf Hf O Hf Hf O Hf Hf O O O O O O O O O Hf Hf Hf O O O O O O O Hf Hf Hf Hf O O O O Hf O O O Hf O O Hf O O O O O Hf O O O O O Hf O O O O Hf O Hf Hf Hf Hf O O O O O Hf Tc O O Na O O O O O O O O Tc O O O O O O O O Na O Tc O Tc O O Tc Tc", "tags": "111110010000110110011101010101100001001110000101001011000001110010111011222111211211211111222111121211121212111112122212112122121112111112111221111111111111111111111111111111", "positions_angstrom": [[6.387, 6.938, 9.822], [8.073, 9.459, 12.2], [1.883, 4.619, 10.846], [10.099, 4.024, 14.032], [7.272, 0.387, 10.067], [4.228, 0.771, 6.223], [3.615, 0.023, 8.577], [10.055, 6.242, 10.306], [8.544, 1.323, 6.339], [1.654, 8.799, 6.843], [7.317, 7.693, 6.32], [6.32, 3.353, 6.375], [7.653, 4.601, 11.115], [7.2, 3.322, 10.234], [10.498, 6.438, 8.764], [6.684, 5.901, 11.03], [9.088, 4.969, 10.5], [3.289, 8.769, 6.674], [4.272, 9.977, 7.192], [6.652, 8.423, 10.307], [8.618, 1.849, 13.28], [5.707, 0.897, 17.984], [1.027, 1.058, 6.054], [5.848, 3.019, 9.409], [3.034, 5.487, 8.24], [4.957, 2.015, 10.338], [7.544, 6.204, 6.962], [9.365, 7.571, 10.88], [8.376, 9.32, 8.203], [4.986, 1.371, 11.839], [2.081, 2.135, 12.725], [3.107, 3.1, 7.349], [0.102, 6.146, 7.184], [7.594, 2.522, 5.79], [7.888, 10.376, 5.923], [5.963, 2.19, 12.831], [9.104, 5.886, 6.656], [1.35, 9.315, 8.385], [0.444, 0.21, 11.184], [9.806, 0.27, 10.079], [0.861, 5.829, 11.183], [2.081, 4.222, 7.884], [1.308, 1.248, 7.66], [0.946, 4.78, 6.877], [2.177, 1.953, 5.276], [1.978, 3.584, 12.068], [8.712, 1.345, 7.983], [6.862, 9.752, 11.164], [7.343, 9.203, 6.923], [6.665, 4.953, 6.382], [3.468, 1.405, 12.45], [1.139, 9.95, 5.796], [5.507, 10.33, 11.832], [4.061, 5.596, 9.445], [8.544, 0.18, 9.107], [5.803, 9.532, 7.315], [6.145, 2.661, 7.853], [0.892, 7.412, 6.534], [7.179, 6.339, 8.541], [1.608, 2.154, 14.279], [1.54, 3.855, 9.422], [7.275, 2.849, 13.503], [2.012, 0.276, 8.771], [4.918, 3.121, 5.538], [3.314, 5.361, 10.848], [10.025, 1.533, 5.694], [1.802, 0.516, 10.343], [9.383, 8.451, 12.275], [5.106, 4.417, 9.262], [3.613, 2.255, 6.049], [4.816, 7.0, 9.432], [9.538, 7.662, 13.603], [2.053, 9.682, 24.875], [9.059, 8.01, 26.006], [0.32, 5.574, 24.397], [0.31, 6.225, 22.447], [9.033, 2.673, 23.818], [2.132, 2.579, 20.139], [9.068, 4.584, 24.903], [2.911, 8.084, 19.195], [5.387, 7.677, 22.094], [7.309, 6.766, 26.133], [0.602, 3.606, 19.276], [9.15, 1.809, 21.796], [5.557, 1.618, 25.58], [4.356, 7.632, 20.381], [8.765, 9.662, 21.597], [8.994, 4.391, 20.6], [2.068, 1.391, 21.888], [7.689, 5.585, 18.461], [3.8, 0.283, 25.412], [7.301, 0.282, 25.424], [5.556, 8.019, 25.999], [5.861, 9.706, 21.584], [3.821, 3.624, 23.391], [8.929, 5.498, 16.147], [0.498, 8.835, 22.418], [3.811, 9.205, 26.716], [4.995, 0.039, 15.446], [9.059, 1.614, 25.596], [0.186, 0.274, 21.697], [5.307, 2.501, 19.577], [3.924, 0.177, 21.692], [3.82, 5.577, 24.396], [3.792, 8.88, 22.756], [2.058, 1.618, 25.578], [7.344, 6.549, 22.451], [2.048, 7.112, 24.199], [7.322, 4.067, 16.834], [3.913, 1.076, 23.571], [3.71, 3.63, 19.631], [5.876, 3.503, 17.933], [2.059, 2.703, 23.708], [5.57, 4.591, 24.892], [1.696, 3.982, 21.504], [0.298, 0.28, 25.423], [5.55, 7.111, 24.193], [3.809, 6.764, 26.136], [3.526, 6.511, 17.729], [0.305, 9.2, 26.724], [9.814, 1.925, 15.714], [7.302, 0.66, 21.58], [7.299, 9.203, 26.724], [0.967, 6.67, 15.816], [2.068, 4.588, 24.894], [0.31, 6.76, 26.142], [7.302, 1.124, 23.577], [7.324, 5.575, 24.395], [0.267, 3.592, 23.527], [7.395, 1.688, 19.863], [0.288, 1.143, 19.879], [5.558, 9.683, 24.864], [9.29, 2.566, 19.637], [2.401, 9.402, 20.7], [0.458, 5.26, 20.515], [9.254, 7.75, 22.24], [5.548, 2.684, 23.778], [2.055, 8.014, 26.004], [5.521, 1.887, 21.708], [6.004, 5.828, 16.29], [0.231, 1.043, 23.587], [9.062, 7.107, 24.198], [9.053, 9.678, 24.878], [2.24, 7.7, 22.172], [7.557, 5.785, 20.152], [3.904, 7.169, 15.034], [7.662, 4.19, 12.673], [8.351, 7.886, 15.463], [3.587, 4.555, 15.709], [8.704, 3.11, 17.827], [9.858, 9.66, 16.156], [0.135, 5.989, 18.368], [1.774, 6.821, 20.31], [9.244, 6.793, 20.488], [1.317, 8.696, 17.931], [6.753, 9.005, 16.903], [5.388, 10.029, 16.998], [6.395, 4.588, 20.557], [3.802, 1.104, 19.86], [3.826, 6.299, 22.501], [4.035, 9.199, 17.744], [0.601, 1.447, 12.264], [1.932, 9.383, 15.183], [0.277, 9.379, 12.056], [6.734, 7.297, 20.225], [1.348, 7.608, 13.77], [7.109, 3.165, 15.054], [0.102, 5.51, 16.715], [7.31, 3.676, 23.341], [4.258, 6.009, 16.215], [1.402, 0.847, 17.026], [0.883, 4.041, 16.536], [1.012, 9.771, 16.568], [10.202, 2.362, 14.167]]}, "structure_after_r2SCAN": {"cell_angstrom": [10.5, 10.5, 32.0], "elements": "Si O Si O O O O Si Si Si O Si Si O O O O O Si O O O Si Si O O Si O O Si Si O Si O O O O O Si O O Si O O O O O Si Si O O O O Si Si O O O O O O Si Si O O O O Si O Si O O O Hf Hf O Hf Hf O Hf Hf O O O O O O O O O Hf Hf Hf O O O O O O O Hf Hf Hf Hf O O O O Hf O O O Hf O O Hf O O O O O Hf O O O O O Hf O O O O Hf O Hf Hf Hf Hf O O O O O Hf Tc O O Na O O O O O O O O Tc O O O O O O O O Na O Tc O Tc O O Tc Tc", "tags": "111110010000110110011101010101100001001110000101001011000001110010111011222111211211211111222111121211121212111112122212112122121112111112111221111111111111111111111111111111", "positions_angstrom": [[6.387, 6.931, 9.83], [8.088, 9.471, 12.168], [1.877, 4.599, 10.847], [10.074, 4.043, 14.069], [7.261, 0.384, 10.049], [4.228, 0.771, 6.223], [3.615, 0.023, 8.577], [10.053, 6.233, 10.309], [8.544, 1.323, 6.339], [1.654, 8.799, 6.843], [7.317, 7.693, 6.32], [6.32, 3.353, 6.375], [7.659, 4.59, 11.112], [7.201, 3.317, 10.225], [10.498, 6.438, 8.764], [6.688, 5.888, 11.028], [9.088, 4.956, 10.478], [3.289, 8.769, 6.674], [4.272, 9.977, 7.192], [6.644, 8.419, 10.307], [8.631, 1.883, 13.367], [5.612, 0.826, 17.964], [1.027, 1.058, 6.054], [5.845, 3.012, 9.415], [3.034, 5.487, 8.24], [4.952, 2.022, 10.356], [7.544, 6.204, 6.962], [9.358, 7.55, 10.894], [8.376, 9.32, 8.203], [4.986, 1.377, 11.864], [2.057, 2.119, 12.731], [3.107, 3.1, 7.349], [0.102, 6.146, 7.184], [7.594, 2.522, 5.79], [7.888, 10.376, 5.923], [5.983, 2.188, 12.836], [9.104, 5.886, 6.656], [1.35, 9.315, 8.385], [0.446, 0.197, 11.178], [9.804, 0.282, 10.075], [0.861, 5.81, 11.167], [2.081, 4.222, 7.884], [1.308, 1.248, 7.66], [0.946, 4.78, 6.877], [2.177, 1.953, 5.276], [1.94, 3.565, 12.07], [8.712, 1.345, 7.983], [6.859, 9.752, 11.159], [7.343, 9.203, 6.923], [6.665, 4.953, 6.382], [3.462, 1.417, 12.465], [1.139, 9.95, 5.796], [5.506, 10.336, 11.83], [4.061, 5.581, 9.45], [8.544, 0.18, 9.107], [5.803, 9.532, 7.315], [6.145, 2.661, 7.853], [0.892, 7.412, 6.534], [7.179, 6.339, 8.541], [1.547, 2.162, 14.29], [1.546, 3.838, 9.415], [7.25, 2.886, 13.557], [2.012, 0.276, 8.771], [4.918, 3.121, 5.538], [3.319, 5.315, 10.846], [10.025, 1.533, 5.694], [1.804, 0.509, 10.339], [9.387, 8.446, 12.287], [5.108, 4.411, 9.245], [3.613, 2.255, 6.049], [4.814, 6.985, 9.446], [9.517, 7.697, 13.636], [1.96, 9.678, 24.934], [8.966, 8.007, 26.064], [0.227, 5.57, 24.456], [0.197, 6.226, 22.496], [8.946, 2.675, 23.881], [2.045, 2.624, 20.213], [8.975, 4.581, 24.962], [2.753, 8.188, 19.287], [5.288, 7.681, 22.145], [7.217, 6.762, 26.192], [0.509, 3.619, 19.329], [9.065, 1.824, 21.846], [5.464, 1.615, 25.638], [4.229, 7.782, 20.411], [8.682, 9.668, 21.669], [8.891, 4.406, 20.618], [1.986, 1.43, 21.953], [7.574, 5.606, 18.489], [3.707, 0.279, 25.471], [7.208, 0.279, 25.483], [5.463, 8.015, 26.058], [5.785, 9.71, 21.707], [3.73, 3.629, 23.46], [8.846, 5.516, 16.153], [0.392, 8.83, 22.512], [3.718, 9.201, 26.774], [4.466, 0.403, 15.477], [8.967, 1.611, 25.654], [0.13, 0.257, 21.764], [5.213, 2.468, 19.65], [3.839, 0.191, 21.77], [3.727, 5.574, 24.454], [3.67, 8.899, 22.8], [1.966, 1.615, 25.636], [7.253, 6.554, 22.51], [1.955, 7.108, 24.258], [7.225, 4.082, 16.945], [3.821, 1.083, 23.635], [3.652, 3.629, 19.723], [5.783, 3.448, 17.974], [1.968, 2.704, 23.794], [5.477, 4.587, 24.951], [1.605, 4.036, 21.542], [0.206, 0.277, 25.481], [5.457, 7.107, 24.252], [3.716, 6.76, 26.195], [3.446, 6.606, 17.743], [0.212, 9.197, 26.783], [9.769, 2.025, 15.792], [7.23, 0.652, 21.65], [7.206, 9.2, 26.783], [0.877, 6.699, 15.882], [1.976, 4.585, 24.953], [0.217, 6.756, 26.201], [7.216, 1.129, 23.638], [7.232, 5.571, 24.454], [0.179, 3.596, 23.58], [7.305, 1.668, 19.911], [0.171, 1.131, 19.941], [5.465, 9.68, 24.922], [9.196, 2.551, 19.713], [2.212, 9.465, 20.775], [0.353, 5.282, 20.569], [9.141, 7.752, 22.305], [5.458, 2.688, 23.848], [1.962, 8.01, 26.063], [5.429, 1.879, 21.765], [5.864, 5.838, 16.302], [0.143, 1.039, 23.645], [8.969, 7.104, 24.256], [8.96, 9.674, 24.937], [2.128, 7.703, 22.25], [7.457, 5.787, 20.198], [3.786, 7.232, 15.03], [7.676, 4.174, 12.663], [8.177, 7.882, 15.5], [3.419, 4.627, 15.751], [8.623, 3.107, 17.864], [9.528, 9.732, 16.372], [0.01, 6.004, 18.407], [1.659, 6.863, 20.352], [9.129, 6.814, 20.534], [1.07, 8.696, 17.99], [6.272, 9.054, 16.46], [5.029, 10.15, 16.874], [6.304, 4.577, 20.589], [3.728, 1.075, 19.904], [3.734, 6.319, 22.538], [3.716, 9.331, 17.696], [0.596, 1.419, 12.266], [1.558, 9.551, 15.276], [0.284, 9.358, 12.027], [6.6, 7.282, 20.308], [1.379, 7.718, 13.955], [7.076, 3.218, 15.081], [0.001, 5.531, 16.761], [7.22, 3.679, 23.4], [4.128, 6.072, 16.23], [1.104, 0.9, 17.238], [0.784, 4.062, 16.584], [0.699, 9.846, 16.727], [10.175, 2.392, 14.242]]}, "run_times": ["melt and quench of 2 cells with the learned potential PET-MAD, 64 runs (174 atoms): 2,402 to 5,936 s each on 4 vCPUs (AMD EPYC, Intel Xeon).", "r²SCAN relaxation, 128 runs (174 atoms): 200 to 1,229 s each on 16 vCPUs (AMD EPYC, Intel Xeon).", "HSE06 single point, 3 runs (174 atoms): 1,116 to 1,695 s each on 16 vCPUs (Intel Xeon)."]}